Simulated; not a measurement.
{"material": "amorphous SiO₂/largely crystalline HfO₂ with an oxide layer of 75% Cs and 25% Ga", "family": "dipole layers between amorphous silica and largely crystalline hafnia", "design": {"dopant": "Ga", "codopant": "Cs", "share": 75}, "added_cations_1e14_per_cm2": {"Cs": 5.44, "Ga": 1.81}, "method": "Learned potentials made this structure. NEP89 quenched the two films, and PET-MAD relaxed them, and then, with every mass set to 25 u, melted the middle of the stack at 5000 K, held it at 3200 K for 4.5 ps, cooled it to 1400 K in 9 ps and then to 100 K, and relaxed it. r²SCAN at 500 eV (PAW, Γ point, dipole correction) then relaxed it for up to 12 steps, towards 0.12 eV/Å. Atoms tagged 0 stayed where the potentials put them, and those tagged 2 moved as one body. The undoped stacks' and crystalline oxides' values were calculated beforehand in the DFT code, with the same PAW files. A threshold shift is the vacuum step of a blank, which is the same stack with a layer of HfO₂, less this stack's.", "check_against_measurements": "This method missed its check: for six elements, differences between mean shifts were 0.32 V off, where 0.25 was allowed and predicting no change gives 0.44. That supports a large change's direction, and not its size. The other quantities are unchecked. No measured shift was compared for Cs. No measured shift was compared for Ga.", "limits": "There is no silicon channel, gate metal or fixed charge, and the layer was put at the interface by hand. The potentials have no explicit long-range electrostatics. PET-MAD's energies favour large dipoles more than r²SCAN's do, so it probably exaggerates differences between layers. The slab's free faces can set its gap. The melt's height is fixed by an assumed volume for each oxide, which the added thickness mostly repeats.", "note": "This is one small glass. Its step scatters from glass to glass by 0.6 to 1.2 V, depending on the layer, so only the mean of many is a prediction. A state's shares are as the DFT code divides it among the atoms, and another division would give other shares.", "zero_of_the_shifts": "The blank only adds HfO₂ to HfO₂, which should shift nothing, yet its vacuum step lies 0.26 ± 0.05 V from that of the stack with no layer, for an unknown cause. So the zero of these shifts is unsure by about that much, and those from the blank were mostly more negative than the measured ones.", "threshold_shift_of_all_cells_V": {"mean": -1.679, "standard_error": 0.126, "cells": 123, "mean_from_the_stack_with_no_layer": -1.419}, "r2SCAN": {"vacuum_step_hafnia_less_silica_eV": -0.46, "slab_gap_eV": 3.444, "highest_filled_state_shares": {"O": 0.93, "Si": 0.0, "Hf": 0.04, "Cs": 0.03, "Ga": 0.0}, "lowest_empty_state_shares": {"O": 0.64, "Si": 0.19, "Hf": 0.01, "Cs": 0.06, "Ga": 0.1}, "threshold_shift_V": -1.132, "largest_force_left_eV_per_angstrom": 0.694, "dopants": {"Cs": {"effective_coordination_number": 5.6, "oxygen_bond_angstrom": 3.054, "share_of_its_oxygens_on_Si": 0.38, "share_of_its_oxygens_on_Hf": 0.58}, "Ga": {"effective_coordination_number": 3.83, "oxygen_bond_angstrom": 1.855, "share_of_its_oxygens_on_Si": 0.38, "share_of_its_oxygens_on_Hf": 0.5}}, "Si_O_Si_bridges": 46, "oxygens_on_one_Si": 4, "O_O_bonds": 0}, "structure_from_the_learned_potentials": {"cell_angstrom": [10.5, 10.5, 30.0], "elements": "O O O Si O Si O Si O O O Si Si O Si O Si O O Si O O O Si Si O O O Si Si O Si O Si O Si O Si O Si O O Si O Si O O O O Si O O O O O O O O O O Si O Si O Si O O O O O Si O O O O O Hf O Hf Hf Hf Hf O O O O Hf O O Hf O O Hf O O Hf O O Hf O O O Hf O O O O Hf O Hf Hf O O O Hf O Hf O Hf O Hf O O Hf O O O O O O O O O O Hf Hf O Hf O Hf O O Hf O O O Cs Cs O Ga O O Cs Cs Cs Ga Cs O", "tags": "00010110010111000001011011011100011010101001101101001010110000110101000111112111221121212222221222112111212122122211121211122221211211212212211211111111111111", "positions_angstrom": [[5.747, 2.725, 7.667], [1.735, 3.892, 5.698], [0.318, 4.396, 7.845], [6.193, 3.178, 9.129], [6.294, 5.914, 7.527], [4.975, 4.124, 11.679], [1.771, 4.021, 10.025], [0.259, 4.372, 6.217], [9.318, 0.576, 5.436], [9.304, 2.727, 11.941], [5.131, 6.697, 5.431], [9.825, 8.888, 11.517], [0.645, 4.96, 9.314], [2.282, 2.156, 11.853], [8.843, 1.992, 6.097], [10.344, 5.91, 5.814], [7.461, 5.685, 8.629], [9.013, 8.357, 6.076], [1.593, 8.544, 7.8], [6.984, 7.957, 10.672], [6.5, 4.325, 5.476], [5.711, 8.726, 9.916], [9.851, 10.445, 12.179], [5.953, 2.95, 6.078], [1.517, 8.067, 9.344], [6.798, 7.477, 12.233], [3.918, 0.04, 8.663], [9.824, 4.836, 10.269], [9.684, 4.313, 11.806], [4.305, 8.932, 9.056], [9.634, 3.344, 5.607], [9.035, 6.769, 6.278], [1.346, 0.962, 8.469], [2.042, 3.716, 11.6], [5.367, 2.614, 12.249], [6.416, 5.857, 5.897], [0.475, 8.832, 10.308], [2.049, 9.017, 6.318], [6.42, 1.802, 9.919], [10.226, 0.905, 8.5], [7.152, 6.522, 9.942], [4.352, 7.884, 7.77], [3.193, 3.701, 6.426], [1.207, 6.479, 9.325], [7.181, 6.041, 13.026], [0.735, 9.336, 5.46], [3.03, 8.382, 9.95], [5.918, 5.101, 12.507], [9.304, 1.963, 7.666], [6.044, 1.312, 11.41], [8.743, 6.346, 7.851], [9.842, 10.011, 7.773], [0.739, 4.361, 12.412], [4.4, 3.028, 5.513], [8.364, 8.81, 10.685], [3.531, 5.275, 6.907], [5.162, 4.061, 10.061], [3.431, 4.496, 12.051], [7.236, 1.981, 5.762], [2.794, 10.474, 6.425], [9.833, 9.723, 6.173], [7.792, 6.409, 5.323], [9.068, 1.185, 11.482], [7.507, 0.884, 11.967], [3.943, 6.858, 6.533], [9.568, 1.082, 9.957], [7.516, 4.09, 8.946], [8.56, 5.213, 12.538], [2.828, 7.73, 5.72], [3.059, 2.506, 7.548], [2.815, 0.906, 7.778], [4.852, 0.268, 11.596], [2.262, 2.724, 20.916], [6.327, 5.38, 17.895], [9.269, 2.776, 20.998], [2.277, 9.043, 17.009], [0.472, 5.627, 24.247], [3.706, 5.198, 19.403], [9.437, 3.993, 19.218], [0.481, 1.295, 20.439], [2.223, 8.291, 23.142], [7.471, 5.628, 24.247], [5.707, 2.81, 21.008], [8.788, 8.133, 17.225], [7.473, 6.88, 22.663], [4.072, 8.017, 19.04], [9.221, 8.291, 23.145], [4.084, 0.013, 18.902], [7.47, 4.156, 22.859], [5.719, 3.04, 23.149], [0.471, 9.406, 22.859], [9.22, 4.48, 24.674], [7.473, 0.375, 24.253], [7.469, 1.629, 22.671], [5.753, 0.306, 20.838], [0.472, 0.374, 24.253], [5.726, 9.728, 24.674], [2.222, 4.478, 24.676], [2.283, 3.818, 18.813], [2.346, 4.127, 16.967], [7.474, 9.409, 22.856], [7.131, 7.768, 19.012], [7.422, 6.726, 20.663], [9.153, 8.069, 20.906], [5.716, 1.672, 24.625], [0.441, 2.629, 18.849], [2.22, 6.92, 24.614], [0.343, 6.733, 20.544], [5.721, 6.923, 24.617], [3.97, 5.627, 24.245], [5.64, 4.076, 19.325], [3.968, 4.154, 22.857], [9.219, 9.726, 24.677], [9.223, 1.67, 24.625], [2.216, 9.234, 18.842], [2.219, 7.606, 20.98], [5.694, 9.413, 19.412], [2.219, 1.668, 24.628], [9.238, 9.223, 19.0], [5.719, 4.482, 24.671], [3.92, 1.391, 20.486], [5.7, 8.097, 21.068], [5.837, 5.515, 20.746], [2.219, 3.037, 23.152], [0.471, 6.879, 22.662], [3.972, 6.88, 22.661], [2.224, 9.725, 24.672], [0.475, 7.946, 19.029], [9.224, 6.921, 24.619], [7.412, 10.428, 18.876], [2.191, 0.186, 20.562], [0.471, 1.627, 22.67], [0.84, 5.074, 19.606], [3.362, 0.376, 14.173], [9.219, 3.039, 23.15], [4.065, 6.76, 20.558], [3.968, 1.628, 22.67], [5.724, 8.291, 23.142], [9.203, 0.26, 20.625], [3.974, 0.375, 24.252], [3.976, 9.407, 22.858], [4.139, 2.717, 18.883], [7.523, 1.437, 20.487], [0.471, 4.154, 22.86], [8.997, 5.526, 20.497], [7.183, 6.263, 14.583], [2.68, 8.217, 12.979], [1.389, 1.145, 16.013], [9.05, 5.175, 17.682], [7.82, 6.549, 17.579], [0.346, 10.431, 18.736], [10.104, 7.893, 12.693], [5.606, 3.474, 15.532], [3.858, 6.704, 16.516], [7.729, 9.27, 14.607], [3.534, 1.098, 12.632], [10.48, 6.217, 15.324], [7.498, 3.004, 19.085]]}, "structure_after_r2SCAN": {"cell_angstrom": [10.5, 10.5, 30.0], "elements": "O O O Si O Si O Si O O O Si Si O Si O Si O O Si O O O Si Si O O O Si Si O Si O Si O Si O Si O Si O O Si O Si O O O O Si O O O O O O O O O O Si O Si O Si O O O O O Si O O O O O Hf O Hf Hf Hf Hf O O O O Hf O O Hf O O Hf O O Hf O O Hf O O O Hf O O O O Hf O Hf Hf O O O Hf O Hf O Hf O Hf O O Hf O O O O O O O O O O Hf Hf O Hf O Hf O O Hf O O O Cs Cs O Ga O O Cs Cs Cs Ga Cs O", "tags": "00010110010111000001011011011100011010101001101101001010110000110101000111112111221121212222221222112111212122122211121211122221211211212212211211111111111111", "positions_angstrom": [[5.747, 2.725, 7.667], [1.735, 3.892, 5.698], [0.318, 4.396, 7.845], [6.201, 3.169, 9.131], [6.294, 5.914, 7.527], [4.965, 4.072, 11.671], [1.783, 4.037, 9.977], [0.259, 4.372, 6.217], [9.318, 0.576, 5.436], [9.296, 2.677, 11.959], [5.131, 6.697, 5.431], [9.807, 8.858, 11.443], [0.629, 4.97, 9.316], [2.208, 2.086, 11.68], [8.843, 1.992, 6.097], [10.344, 5.91, 5.814], [7.461, 5.685, 8.629], [9.013, 8.357, 6.076], [1.593, 8.544, 7.8], [6.972, 7.918, 10.702], [6.5, 4.325, 5.476], [5.696, 8.676, 9.939], [9.842, 10.395, 12.159], [5.953, 2.95, 6.078], [1.509, 8.07, 9.344], [6.862, 7.41, 12.274], [3.918, 0.04, 8.663], [9.806, 4.793, 10.262], [9.673, 4.261, 11.801], [4.3, 8.921, 9.073], [9.634, 3.344, 5.607], [9.035, 6.769, 6.278], [1.346, 0.962, 8.469], [2.021, 3.673, 11.541], [5.414, 2.588, 12.212], [6.416, 5.857, 5.897], [0.45, 8.884, 10.243], [2.049, 9.017, 6.318], [6.486, 1.799, 9.901], [10.226, 0.905, 8.5], [7.153, 6.496, 9.954], [4.352, 7.884, 7.77], [3.193, 3.701, 6.426], [1.159, 6.494, 9.33], [7.148, 5.934, 13.006], [0.735, 9.336, 5.46], [3.016, 8.378, 9.945], [5.852, 5.122, 12.444], [9.304, 1.963, 7.666], [6.06, 1.306, 11.377], [8.743, 6.346, 7.851], [9.842, 10.011, 7.773], [0.734, 4.31, 12.369], [4.4, 3.028, 5.513], [8.325, 8.811, 10.649], [3.531, 5.275, 6.907], [5.138, 4.016, 10.044], [3.413, 4.398, 12.032], [7.236, 1.981, 5.762], [2.794, 10.474, 6.425], [9.833, 9.723, 6.173], [7.792, 6.409, 5.323], [9.055, 1.144, 11.474], [7.5, 0.835, 11.949], [3.943, 6.858, 6.533], [9.575, 1.069, 9.954], [7.516, 4.09, 8.946], [8.522, 5.135, 12.534], [2.828, 7.73, 5.72], [3.059, 2.506, 7.548], [2.815, 0.906, 7.778], [4.851, 0.268, 11.439], [1.989, 1.862, 19.912], [5.991, 4.305, 16.837], [9.017, 1.913, 19.996], [1.942, 8.384, 15.832], [0.214, 4.717, 23.232], [3.431, 4.345, 18.434], [9.106, 3.162, 18.213], [0.244, 0.487, 19.44], [1.965, 7.381, 22.128], [7.213, 4.718, 23.232], [5.443, 1.89, 20.005], [8.634, 7.282, 16.534], [7.214, 5.97, 21.649], [3.715, 7.192, 18.004], [8.963, 7.381, 22.13], [3.91, -0.796, 17.762], [7.212, 3.246, 21.844], [5.46, 2.13, 22.134], [0.212, 8.496, 21.845], [8.962, 3.57, 23.66], [7.215, -0.535, 23.238], [7.211, 0.719, 21.657], [5.488, -0.604, 19.788], [0.213, -0.536, 23.239], [5.468, 8.818, 23.66], [1.963, 3.568, 23.662], [1.979, 2.994, 17.867], [2.02, 3.298, 16.025], [7.216, 8.499, 21.841], [6.558, 6.715, 17.842], [7.146, 5.892, 19.593], [8.888, 7.208, 19.85], [5.458, 0.762, 23.611], [0.158, 1.823, 17.858], [1.962, 6.01, 23.6], [0.1, 5.906, 19.54], [5.463, 6.013, 23.602], [3.712, 4.717, 23.23], [5.345, 3.227, 18.354], [3.71, 3.244, 21.842], [8.961, 8.816, 23.663], [8.965, 0.76, 23.611], [2.03, 8.5, 17.683], [1.968, 6.675, 20.044], [5.439, 8.51, 18.343], [1.961, 0.758, 23.613], [9.116, 8.421, 18.079], [5.461, 3.572, 23.656], [3.691, 0.513, 19.477], [5.45, 7.246, 20.032], [5.594, 4.65, 19.742], [1.961, 2.127, 22.137], [0.213, 5.969, 21.647], [3.714, 5.97, 21.647], [1.966, 8.815, 23.658], [0.388, 7.181, 18.071], [8.966, 6.011, 23.604], [7.173, 9.521, 17.85], [1.979, -0.658, 19.464], [0.213, 0.717, 21.655], [0.542, 4.28, 18.557], [3.189, 0.186, 13.884], [8.961, 2.13, 22.136], [3.798, 5.93, 19.544], [3.71, 0.718, 21.655], [5.466, 7.381, 22.128], [8.98, -0.587, 19.641], [3.715, -0.535, 23.238], [3.718, 8.497, 21.844], [3.837, 1.861, 17.903], [7.26, 0.551, 19.5], [0.213, 3.244, 21.845], [8.707, 4.678, 19.49], [7.088, 6.07, 14.576], [2.56, 7.944, 13.067], [0.67, 0.712, 15.071], [8.666, 4.318, 16.68], [7.419, 5.669, 16.383], [0.128, 9.684, 17.688], [10.047, 7.79, 12.559], [5.3, 0.917, 15.662], [3.93, 5.394, 15.437], [8.048, 9.124, 14.445], [3.398, 0.916, 12.359], [10.715, 5.799, 15.217], [7.236, 2.091, 18.107]]}, "run_times": ["melt and quench of 2 cells with the learned potential PET-MAD, 64 runs (158 atoms): 3,193 to 6,081 s each on 4 vCPUs (AMD EPYC).", "r²SCAN relaxation, 125 runs (158 atoms): 126 to 1,366 s each on 16 vCPUs (AMD EPYC, Intel Xeon).", "HSE06 single point, 4 runs (158 atoms): 643 to 978 s each on 16 vCPUs (AMD EPYC, Intel Xeon)."]}